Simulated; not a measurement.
{"formula": "C5H6AgClN2O4", "space_group": "P-1", "property": "orbital make-up of the electronic states", "method": {"name": "r²SCAN+rVV10, with Löwdin's projections of the states", "program": "our DFT code", "known_error": "In our tests on 61 crystals, our DFT code and VASP agreed within 0.05 eV on a centre and 1 point on a share nine times in ten, but another choice of orbitals often changes a share by 10 to 60% of itself, and typically moves a centre by 0.1 eV, or by 0.3 for an early metal's d and 0.7 for a metal's p."}, "notes": ["Our DFT code projects the states on free atoms' orbitals, made orthogonal by Löwdin's method, and our own script averages over energy, so counts and shares are approximate.", "A shell's centre is the mean energy of the middle 80% of its filled states, over all its element's atoms, and its marks are the means around their 10% and 90% points. Its count includes its share of the bonds, so a formally empty shell has one too.", "Energies are from the valence-band top, and states are counted down to −12 eV. A shell may have gaps between its marks, so its centre is a mean and needn't be a level. Weight in a distant band can pull a mark far out, and the centre too.", "The shares of the highest filled and the lowest empty state are means over any states that are degenerate with them. Those within 0.3 eV can differ, since a flatter band nearby can outweigh that state.", "The rest of the states lies in shells that aren't named, such as most elements' outer s, or in no orbital, as between the atoms. Most metals' empty p shells aren't projected on, so their neighbours' counts and shares take in part of that weight.", "The remaining notes are on the crystal's structure and ground state.", "r²SCAN+rVV10 puts Cu's and Ag's filled d levels too high, so such a compound's gap is typically 0.6 to 1.1 eV too narrow, and can close."], "caution": "Some of these results are doubtful; see the notes after them.", "values": {"filled_shells": {"Ag 4d": {"electrons_per_atom": 9.8, "centre_eV": -2.06, "lower_mark_eV": -3.5, "upper_mark_eV": -0.8}, "C 2p": {"electrons_per_atom": 2.8, "centre_eV": -5.68, "lower_mark_eV": -10.4, "upper_mark_eV": -1.8}, "O 2p": {"electrons_per_atom": 4.7, "centre_eV": -4.31, "lower_mark_eV": -8.9, "upper_mark_eV": -1.8}, "N 2p": {"electrons_per_atom": 3.9, "centre_eV": -5.92, "lower_mark_eV": -10.4, "upper_mark_eV": -1.6}, "H 1s": {"electrons_per_atom": 0.6, "centre_eV": -7.03, "lower_mark_eV": -10.9, "upper_mark_eV": -3.9}, "Cl 3p": {"electrons_per_atom": 1.4, "centre_eV": -8.8, "lower_mark_eV": -9.2, "upper_mark_eV": -7.1}}, "shares_within_0.3_eV_of_the_valence_band_top_percent": {"Ag 4d": 44, "N 2p": 25, "C 2p": 12, "O 2p": 7, "the rest": 12}, "shares_within_0.3_eV_of_the_conduction_band_bottom_percent": {"C 2p": 71, "N 2p": 17, "H 1s": 1, "O 2p": 1, "the rest": 10}, "shares_of_the_highest_filled_state_percent": {"Ag 4d": 44, "N 2p": 24, "C 2p": 14, "O 2p": 5, "the rest": 12}, "shares_of_the_lowest_empty_state_percent": {"C 2p": 60, "N 2p": 23, "H 1s": 1, "O 2p": 1, "Ag 4d": 1, "the rest": 14}}, "structure": {"cell": {"a": 4.991, "b": 8.864, "c": 9.461, "alpha": 93.17, "beta": 97.54, "gamma": 100.96}, "sites": [["Ag", "1a", 0, 0, 0], ["Ag", "1h", 0.5, 0.5, 0.5], ["C", "2i", 0.0312, 0.1967, 0.3619], ["C", "2i", 0.0272, 0.3895, 0.1942], ["C", "2i", 0.1155, 0.2567, 0.2377], ["C", "2i", 0.1439, 0.5467, 0.7275], ["C", "2i", 0.1398, 0.7321, 0.5659], ["O", "2i", 0.1664, 0.7992, 0.1898], ["O", "2i", 0.3991, 0.056, 0.8424], ["O", "2i", 0.4267, 0.2395, 0.6691], ["O", "2i", 0.4832, 0.6763, 0.084], ["N", "2i", 0.2306, 0.6064, 0.6098], ["N", "2i", 0.274, 0.1843, 0.1565], ["H", "2i", 0.0967, 0.0949, 0.4009], ["H", "2i", 0.0925, 0.4423, 0.1006], ["H", "2i", 0.2147, 0.4438, 0.759], ["H", "2i", 0.2071, 0.7751, 0.4688], ["H", "2i", 0.3776, 0.2522, 0.0896], ["H", "2i", 0.397, 0.1205, 0.2098], ["Cl", "2i", 0.4557, 0.7942, 0.1911]], "relaxed_in": "r²SCAN+rVV10", "starting_structure": "a measured one from the Crystallography Open Database"}, "ground_state": {"method": "r²SCAN+rVV10", "program": "our DFT code", "energy_above_hull_meV_per_atom": 631, "magnetic_order": "none"}, "notes_on_the_results": {"notes": ["What a shell has below the lowest energy that is counted, as in the 2s bands of N, O and F, is left out, so its count can be short. That limit may run through a band here, so the marks and centres of C 2p, N 2p and H 1s may depend on it."]}, "run_times": {"this_property": ["Our DFT code, r²SCAN+rVV10 single point with density of states (38 atoms, 45 k-points, 504-point k-mesh for the density of states): 91 s on 16 vCPUs (AMD EPYC)."]}}